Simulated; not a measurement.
{"formula": "Cs2BeTiS4", "space_group": "Fddd", "property": "band gap", "method": {"name": "HSE06, without phonons or spin–orbit coupling, but for the values that name the coupling", "program": "dft", "known_error": "In our tests on 150 semiconductors to which it gave 1 to 4 eV, HSE06 missed the measured gap by 0.3 eV on average, and was up to about 1 eV too narrow in ionic ones."}, "values": {"band_gap_eV": 3.2, "gap_type": "direct", "valence_top_at": "Γ", "conduction_bottom_at": "Γ", "least_direct_gap_eV": 3.2, "band_gap_with_spin_orbit_eV": 3.2}, "structure": {"origin_choice": 2, "cell": {"a": 5.495, "b": 13.768, "c": 24.595}, "sites": [["Cs", "16g", 0.125, 0.125, 0.4491], ["Be", "8a", 0.125, 0.125, 0.125], ["Ti", "8b", 0.125, 0.125, 0.625], ["S", "32h", 0.1111, 0.2869, 0.3258]], "relaxed_in": "r²SCAN+rVV10", "starting_structure": "a calculated one from the Alexandria database"}, "ground_state": {"method": "r²SCAN+rVV10", "program": "dft", "energy_above_hull_meV_per_atom": 7, "band_gap_eV": 2.41, "magnetic_order": "none"}, "notes_on_the_results": {"notes": ["Spin–orbit coupling doesn't change the gap in r²SCAN on this structure, and so is taken not to change HSE06's."]}, "run_times": {"this_property": ["HSE06 single point with band energies (16 atoms, 30 k-points, bands at 4 k-points): 19 s on 32 vCPUs (Intel Xeon).", "r²SCAN single point, 2 runs (16 atoms): 10 s (20 k-points) and 26 s (80 k-points) on 4 vCPUs (Intel Xeon).", "r²SCAN single point with band energies (16 atoms, 20 k-points, bands at 63 k-points): 24 s on 16 vCPUs (Intel Xeon).", "r²SCAN single point with band energies (16 atoms, 20 k-points, bands at 5 k-points): 16 s on 4 vCPUs (Intel Xeon).", "r²SCAN+SOC single point with band energies (16 atoms, 20 k-points, with a search for the band edges over many further k-points): 31 s on 16 vCPUs (Intel Xeon).", "Together these used 28 vCPU-minutes.", "Of these, the runs added for a study of the band edges with spin–orbit coupling (methods run: r²SCAN, r²SCAN+SOC) used 18 vCPU-minutes.", "A calculation may also rest on runs that weren't added for it."]}}